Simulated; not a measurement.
{"material": "WP₂ on β-Ga₂O₃(100)", "family": "contacts to zinc oxide and gallium oxide", "design": {"semiconductor": "beta-Ga2O3", "face": "(100)", "contact": "WP2"}, "name": "WP₂ on β-Ga₂O₃(100)", "semiconductor": "beta-Ga2O3", "semiconductor_face": "(100)", "contact": "WP2", "contact_structure": "relaxed from COD 1537273", "contact_space_group": "Cmc2_1", "spin": "none, so any magnetic order is left out", "terminating_element": null, "segregated_element": null, "method": "Periodic cells of alternating semiconductor and contact, each with two interfaces and its own orientation of the contact, which takes the strain. The learned potential PET-MAD chose each cell's endings and arrangement. The DFT code then relaxed all but the semiconductor's middle in r²SCAN (PAW, 480 eV). A barrier joins r²SCAN's Fermi level to the bulk's HSE06 band edges through the electrostatic potential in that middle. It and the interface energy are means of the cell's two interfaces. The interface energy is against the bulk semiconductor and the strained contact, whose strain energy is the learned potential's, at the chemical potentials given, which are in the middle of any range that is left free, and against the pure element for any added atoms. That with no reservoir has each cell at the potentials that favour it least, of those that the two crystals allow. A relaxation has settled once its forces are under 0.12 eV/Å and the next step promises under 0.03 eV, or once they are under 0.35 eV/Å and two steps have gained under 0.03 eV.", "check_against_measurements": {"summary": "This method failed its comparison with measurements on such contacts. Against published electron barriers of 28 contacts on ZnO and β-Ga₂O₃, it was 0.57 eV off (root mean square), and 0.28 eV too low on average. The difference between two contacts was 0.75 eV off, which is worse than the 0.25 eV of predicting none, as it makes barriers vary with the metal far more than measured ones do. Compounds and interface energies are unchecked. That comparison came before the search was made to favour stoichiometric faces, and a rerun of most of its cases was still worse than predicting none. The calculated gaps of ZnO and β-Ga₂O₃ are only 2.50 and 4.19 eV, against a measured 3.35 (as quoted in Allen's thesis, University of Canterbury, 2008) and 4.88 (as quoted by Mock et al., Physical Review B 96, 245205, 2017), so hole barriers are probably too low. So these values are this method's, and aren't known to be a real contact's.", "properties": {}}, "notes": ["every interface is clean and at 0 K; the search lets the outer 3 to 4 Å of each crystal mix, which for a reactive metal can take up most or all of the contact, as that may be only 11 Å thick", "the search is short and can miss the lowest arrangement, and the barriers have no image lowering or band bending", "the k-mesh is shifted to leave out the zone's centre, so states at a band's very edge aren't sampled; a negative barrier means that the Fermi level lies in the band, and its size is rough", "in choosing the cells, any more or less O than a stoichiometric face has was priced at whichever end of the semiconductor's range of chemical potentials favours it least"], "caution": "Some of these results are doubtful; see the notes after them.", "electron_barrier_eV": 1.59, "hole_barrier_eV": 2.6, "hse06_band_gap_eV": 4.19, "interface_energy_J_per_m2": 2.21, "interface_energy_with_no_reservoir_J_per_m2": 2.53, "values_are": "means over the cells", "cells_without_a_result": 0, "barrier_standard_error_eV": 0.16, "barrier_standard_error_is": "from the 0.27 eV by which such a contact's cells usually scatter", "chemical_potentials_against_the_elements_eV": {"Ga": -2.61, "O": -1.74, "W": -0.61, "P": -0.3}, "cells": [{"contact_face": "(001)", "contact_strains_percent": [4.0, -4.5], "area_angstrom2": 70.6, "formula": "Ga64O96P49W20", "electron_barrier_eV": 1.69, "hole_barrier_eV": 2.49, "interface_energy_J_per_m2": 2.29, "rough_electron_barriers_at_the_semiconductors_upper_and_lower_faces_from_the_field_in_its_middle_eV": [1.8, 1.59], "k_mesh": [4, 2, 1], "largest_force_eV_per_angstrom": 0.06, "relaxation_settled": true, "thickest_mixed_layer_angstrom": 0.0, "contact_atoms": 69, "contact_atoms_over_3.6_angstrom_from_the_semiconductors": 60, "structure_from_the_learned_potential": {"lattice_angstrom": [[6.077, 0.0, 0.0], [0.0, 11.616, 0.0], [2.977, 4.569, 41.171]], "species": ["P", "P", "P", "P", "W", "W", "W", "W", "P", "P", "P", "P", "P", "P", "P", "P", "O", "O", "O", "O", "O", "O", "O", "O", "Ga", "Ga", "Ga", "Ga", "Ga", "Ga", "Ga", "Ga", "O", "O", "O", "O", "O", "O", "O", "O", "Ga", "Ga", "Ga", "Ga", "Ga", "Ga", "Ga", "Ga", "O", "O", "O", "O", "O", "O", "O", "O", "O", "O", "O", "O", "O", "O", "O", "O", "Ga", "Ga", "Ga", "Ga", "Ga", "Ga", "Ga", "Ga", "O", "O", "O", "O", "O", "O", "O", "O", "Ga", "Ga", "Ga", "Ga", "Ga", "Ga", "Ga", "Ga", "O", "O", "O", "O", "O", "O", "O", "O", "O", "O", "O", "O", "O", "O", "O", "O", "Ga", "Ga", "Ga", "Ga", "Ga", "Ga", "Ga", "Ga", "O", "O", "O", "O", "O", "O", "O", "O", "Ga", "Ga", "Ga", "Ga", "Ga", "Ga", "Ga", "Ga", "O", "O", "O", "O", "O", "O", "O", "O", "O", "O", "O", "O", "O", "O", "O", "O", "Ga", "Ga", "Ga", "Ga", "Ga", "Ga", "Ga", "Ga", "O", "O", "O", "O", "O", "O", "O", "O", "Ga", "Ga", "Ga", "Ga", "Ga", "Ga", "Ga", "O", "O", "Ga", "O", "O", "O", "O", "O", "O", "P", "P", "P", "P", "P", "P", "P", "P", "P", "W", "W", "W", "W", "P", "P", "P", "P", "P", "P", "P", "P", "W", "W", "W", "W", "P", "P", "P", "P", "P", "P", "P", "P", "W", "W", "W", "W", "P", "P", "P", "P", "P", "P", "P", "P", "W", "W", "W", "W", "P", "P", "P", "P"], "cartesian_positions_angstrom": [[4.623, 5.251, -16.265], [1.585, 5.251, -16.264], [0.065, 11.082, -16.258], [3.102, 11.082, -16.258], [3.102, 3.336, -15.96], [0.064, 3.336, -15.96], [1.58, 9.162, -15.916], [4.618, 9.161, -15.918], [3.102, 1.211, -14.601], [0.063, 1.211, -14.601], [4.617, 7.062, -14.566], [1.579, 7.062, -14.564], [1.581, 2.759, -14.079], [4.619, 2.759, -14.08], [3.095, 8.586, -13.998], [0.056, 8.586, -13.998], [4.56, 7.491, -11.001], [1.522, 7.493, -10.999], [4.557, 1.691, -10.966], [4.559, 10.024, -10.987], [1.521, 10.022, -10.985], [1.518, 1.692, -10.965], [4.555, 4.207, -10.954], [1.517, 4.206, -10.952], [3.04, 8.757, -10.744], [0.001, 8.757, -10.744], [3.036, 2.946, -10.682], [6.074, 2.946, -10.682], [1.52, 0.043, -10.078], [4.558, 0.043, -10.078], [4.558, 5.863, -10.078], [1.52, 5.863, -10.078], [3.039, 0.056, -9.027], [0.001, 0.056, -9.027], [3.039, 5.87, -9.027], [6.077, 5.87, -9.027], [3.039, 8.725, -8.843], [0.002, 8.725, -8.843], [6.076, 2.916, -8.799], [3.037, 2.916, -8.799], [4.559, 8.755, -7.813], [1.521, 8.756, -7.813], [1.519, 2.95, -7.774], [4.557, 2.95, -7.775], [3.039, 11.567, -7.062], [-0.0, 11.567, -7.062], [3.038, 5.77, -7.062], [6.077, 5.77, -7.062], [1.52, 10.369, -6.963], [4.558, 10.368, -6.963], [1.52, 4.571, -6.95], [4.558, 4.572, -6.95], [1.52, 7.159, -6.874], [4.558, 7.158, -6.874], [1.519, 1.34, -6.864], [4.557, 1.342, -6.864], [0.0, 5.969, -5.046], [0.001, 0.158, -5.048], [3.039, 5.969, -5.046], [3.039, 0.158, -5.048], [0.0, 8.578, -4.931], [0.0, 2.77, -4.931], [3.038, 8.578, -4.931], [3.038, 2.77, -4.931], [1.519, 7.369, -4.864], [1.519, 1.561, -4.864], [4.557, 7.369, -4.864], [4.557, 1.561, -4.864], [0.0, 4.38, -4.054], [0.0, 10.188, -4.054], [3.038, 4.38, -4.054], [3.038, 10.188, -4.054], [1.519, 4.423, -3.02], [1.519, 10.231, -3.02], [4.557, 4.423, -3.02], [4.557, 10.231, -3.02], [1.519, 7.234, -2.931], [1.519, 1.426, -2.931], [4.557, 7.234, -2.931], [4.557, 1.426, -2.931], [3.038, 7.276, -1.897], [3.038, 1.469, -1.897], [0.0, 7.276, -1.897], [0.0, 1.469, -1.897], [1.519, 4.288, -1.087], [1.519, 10.096, -1.087], [4.557, 4.288, -1.087], [4.557, 10.096, -1.087], [3.038, 3.079, -1.02], [3.038, 8.886, -1.02], [0.0, 3.079, -1.02], [0.0, 8.886, -1.02], [3.038, 5.69, -0.913], [3.038, 11.498, -0.913], [0.0, 5.69, -0.913], [0.0, 11.498, -0.913], [1.519, 4.504, 0.913], [1.519, 10.312, 0.913], [4.557, 4.504, 0.913], [4.557, 10.312, 0.913], [1.519, 7.116, 1.02], [1.519, 1.308, 1.02], [4.557, 7.116, 1.02], [4.557, 1.308, 1.02], [3.038, 5.907, 1.087], [3.038, 0.099, 1.087], [0.0, 5.907, 1.087], [0.0, 0.099, 1.087], [1.519, 2.918, 1.897], [1.519, 8.726, 1.897], [4.557, 2.918, 1.897], [4.557, 8.726, 1.897], [3.038, 2.961, 2.931], [3.038, 8.769, 2.931], [0.0, 2.961, 2.931], [0.0, 8.769, 2.931], [3.038, 5.772, 3.02], [3.038, 11.58, 3.02], [0.0, 5.772, 3.02], [0.0, 11.58, 3.02], [4.557, 5.814, 4.054], [4.557, 0.006, 4.054], [1.519, 5.814, 4.054], [1.519, 0.006, 4.054], [3.038, 2.826, 4.864], [3.038, 8.634, 4.864], [0.0, 2.826, 4.864], [0.0, 8.634, 4.864], [4.557, 1.616, 4.931], [4.557, 7.424, 4.931], [1.519, 1.616, 4.931], [1.519, 7.424, 4.931], [4.557, 4.232, 5.047], [4.557, 10.032, 5.043], [1.519, 4.232, 5.048], [1.519, 10.032, 5.044], [0.0, 3.051, 6.856], [3.039, 3.051, 6.857], [3.039, 8.839, 6.879], [6.076, 8.839, 6.879], [6.075, 11.432, 6.935], [3.038, 11.432, 6.935], [3.038, 5.646, 6.98], [6.074, 5.646, 6.979], [1.518, 10.23, 7.054], [4.556, 10.229, 7.055], [4.556, 4.448, 7.059], [1.518, 4.449, 7.06], [0.002, 1.438, 7.76], [3.041, 1.438, 7.761], [3.043, 7.255, 7.855], [6.076, 7.255, 7.854], [1.521, 1.475, 8.783], [4.56, 1.476, 8.785], [1.521, 7.28, 8.881], [4.56, 7.283, 8.889], [1.519, 10.147, 9.006], [4.557, 10.142, 9.011], [1.518, 4.312, 9.018], [4.557, 4.308, 9.018], [0.002, 10.145, 10.057], [3.036, 10.145, 10.057], [3.039, 4.344, 10.066], [6.075, 4.343, 10.067], [1.52, 1.444, 10.665], [4.558, 1.446, 10.668], [1.52, 7.258, 10.813], [6.078, 0.192, 10.917], [3.041, 0.192, 10.918], [4.558, 7.29, 10.829], [3.038, 5.97, 10.975], [0.003, 5.969, 10.978], [3.034, 2.696, 10.972], [0.003, 2.696, 10.973], [3.028, 8.539, 10.99], [0.01, 8.538, 10.989], [4.568, 4.76, 13.175], [4.565, 7.0, 13.592], [1.521, 7.087, 13.674], [3.04, 0.831, 14.039], [0.011, 0.832, 14.04], [4.558, 9.743, 14.661], [3.123, 3.966, 14.683], [6.005, 3.964, 14.686], [1.523, 9.799, 14.705], [1.526, 2.163, 15.337], [0.015, 7.938, 15.32], [3.031, 7.937, 15.32], [4.564, 2.09, 15.44], [-0.0, 5.485, 16.267], [3.047, 5.484, 16.267], [4.562, 11.265, 16.276], [1.523, 11.325, 16.304], [4.559, 8.193, 17.27], [1.522, 8.192, 17.252], [6.094, 2.387, 17.313], [3.028, 2.387, 17.313], [4.561, 4.283, 17.87], [1.524, 4.29, 17.843], [6.082, 10.086, 17.844], [3.039, 10.086, 17.844], [4.56, 6.679, 18.836], [1.522, 6.689, 18.83], [6.092, 0.864, 18.864], [3.03, 0.864, 18.864], [4.561, 9.828, 19.772], [1.523, 9.826, 19.776], [6.078, 4.018, 19.788], [3.046, 4.017, 19.788], [4.561, 2.111, 20.359], [1.523, 2.118, 20.372], [6.08, 7.925, 20.345], [3.041, 7.925, 20.345], [4.561, 11.323, 21.362], [1.522, 11.324, 21.367], [6.083, 5.52, 21.363], [3.039, 5.52, 21.363], [4.561, 8.214, 22.285], [1.523, 8.213, 22.284], [6.078, 2.398, 22.304], [3.044, 2.398, 22.304], [4.56, 4.3, 22.919], [1.522, 4.3, 22.922], [6.079, 10.109, 22.923], [3.041, 10.109, 22.923], [4.561, 6.656, 23.785], [1.522, 6.656, 23.786], [6.077, 0.858, 23.825], [3.041, 0.858, 23.825]]}, "structure_relaxed_in_r2scan": {"lattice_angstrom": [[6.077, 0.0, 0.0], [0.0, 11.616, 0.0], [2.979, 4.496, 41.153]], "species": ["P", "P", "P", "P", "W", "W", "W", "W", "P", "P", "P", "P", "P", "P", "P", "P", "O", "O", "O", "O", "O", "O", "O", "O", "Ga", "Ga", "Ga", "Ga", "Ga", "Ga", "Ga", "Ga", "O", "O", "O", "O", "O", "O", "O", "O", "Ga", "Ga", "Ga", "Ga", "Ga", "Ga", "Ga", "Ga", "O", "O", "O", "O", "O", "O", "O", "O", "O", "O", "O", "O", "O", "O", "O", "O", "Ga", "Ga", "Ga", "Ga", "Ga", "Ga", "Ga", "Ga", "O", "O", "O", "O", "O", "O", "O", "O", "Ga", "Ga", "Ga", "Ga", "Ga", "Ga", "Ga", "Ga", "O", "O", "O", "O", "O", "O", "O", "O", "O", "O", "O", "O", "O", "O", "O", "O", "Ga", "Ga", "Ga", "Ga", "Ga", "Ga", "Ga", "Ga", "O", "O", "O", "O", "O", "O", "O", "O", "Ga", "Ga", "Ga", "Ga", "Ga", "Ga", "Ga", "Ga", "O", "O", "O", "O", "O", "O", "O", "O", "O", "O", "O", "O", "O", "O", "O", "O", "Ga", "Ga", "Ga", "Ga", "Ga", "Ga", "Ga", "Ga", "O", "O", "O", "O", "O", "O", "O", "O", "Ga", "Ga", "Ga", "Ga", "Ga", "Ga", "Ga", "O", "O", "Ga", "O", "O", "O", "O", "O", "O", "P", "P", "P", "P", "P", "P", "P", "P", "P", "W", "W", "W", "W", "P", "P", "P", "P", "P", "P", "P", "P", "W", "W", "W", "W", "P", "P", "P", "P", "P", "P", "P", "P", "W", "W", "W", "W", "P", "P", "P", "P", "P", "P", "P", "P", "W", "W", "W", "W", "P", "P", "P", "P"], "cartesian_positions_angstrom": [[4.623, 5.35, -16.238], [1.584, 5.35, -16.239], [0.057, 11.171, -16.234], [3.104, 11.171, -16.234], [3.104, 3.406, -15.9], [0.066, 3.406, -15.9], [1.58, 9.216, -15.871], [4.618, 9.214, -15.87], [3.108, 1.201, -14.587], [0.067, 1.202, -14.587], [4.616, 7.034, -14.58], [1.578, 7.038, -14.581], [1.59, 2.775, -14.001], [4.628, 2.777, -14.001], [3.094, 8.608, -13.95], [0.056, 8.608, -13.95], [4.56, 7.477, -10.976], [1.522, 7.477, -10.976], [4.554, 1.675, -10.942], [4.56, 10.006, -10.972], [1.522, 10.006, -10.972], [1.516, 1.675, -10.942], [4.554, 4.193, -10.94], [1.516, 4.193, -10.94], [3.041, 8.738, -10.754], [0.003, 8.738, -10.754], [3.035, 2.93, -10.69], [6.073, 2.93, -10.69], [1.519, 0.024, -10.072], [4.557, 0.024, -10.072], [4.557, 5.847, -10.073], [1.519, 5.847, -10.073], [3.038, 0.043, -9.014], [-0.0, 0.043, -9.014], [3.038, 5.858, -9.014], [6.076, 5.858, -9.014], [3.04, 8.719, -8.844], [0.002, 8.719, -8.844], [6.074, 2.914, -8.8], [3.036, 2.914, -8.8], [4.559, 8.752, -7.822], [1.521, 8.752, -7.822], [1.517, 2.948, -7.781], [4.555, 2.947, -7.781], [3.038, 11.562, -7.058], [0.0, 11.562, -7.058], [3.038, 5.767, -7.058], [6.076, 5.767, -7.058], [1.52, 10.362, -6.96], [4.558, 10.363, -6.96], [1.518, 4.567, -6.945], [4.557, 4.567, -6.944], [1.519, 7.154, -6.871], [4.558, 7.154, -6.871], [1.519, 1.338, -6.861], [4.557, 1.337, -6.861], [-0.0, 5.972, -5.038], [-0.0, 0.161, -5.039], [3.038, 5.972, -5.038], [3.038, 0.161, -5.039], [0.0, 8.578, -4.931], [0.0, 2.77, -4.931], [3.038, 8.578, -4.931], [3.038, 2.77, -4.931], [1.519, 7.369, -4.864], [1.519, 1.561, -4.864], [4.557, 7.369, -4.864], [4.557, 1.561, -4.864], [0.0, 4.38, -4.054], [0.0, 10.188, -4.054], [3.038, 4.38, -4.054], [3.038, 10.188, -4.054], [1.519, 4.423, -3.02], [1.519, 10.231, -3.02], [4.557, 4.423, -3.02], [4.557, 10.231, -3.02], [1.519, 7.234, -2.931], [1.519, 1.426, -2.931], [4.557, 7.234, -2.931], [4.557, 1.426, -2.931], [3.038, 7.276, -1.897], [3.038, 1.469, -1.897], [0.0, 7.276, -1.897], [0.0, 1.469, -1.897], [1.519, 4.288, -1.087], [1.519, 10.096, -1.087], [4.557, 4.288, -1.087], [4.557, 10.096, -1.087], [3.038, 3.079, -1.02], [3.038, 8.886, -1.02], [0.0, 3.079, -1.02], [0.0, 8.886, -1.02], [3.038, 5.69, -0.913], [3.038, 11.498, -0.913], [0.0, 5.69, -0.913], [0.0, 11.498, -0.913], [1.519, 4.504, 0.913], [1.519, 10.312, 0.913], [4.557, 4.504, 0.913], [4.557, 10.312, 0.913], [1.519, 7.116, 1.02], [1.519, 1.308, 1.02], [4.557, 7.116, 1.02], [4.557, 1.308, 1.02], [3.038, 5.907, 1.087], [3.038, 0.099, 1.087], [0.0, 5.907, 1.087], [0.0, 0.099, 1.087], [1.519, 2.918, 1.897], [1.519, 8.726, 1.897], [4.557, 2.918, 1.897], [4.557, 8.726, 1.897], [3.038, 2.961, 2.931], [3.038, 8.769, 2.931], [0.0, 2.961, 2.931], [0.0, 8.769, 2.931], [3.038, 5.772, 3.02], [3.038, 11.58, 3.02], [0.0, 5.772, 3.02], [0.0, 11.58, 3.02], [4.557, 5.814, 4.054], [4.557, 0.006, 4.054], [1.519, 5.814, 4.054], [1.519, 0.006, 4.054], [3.038, 2.826, 4.864], [3.038, 8.634, 4.864], [0.0, 2.826, 4.864], [0.0, 8.634, 4.864], [4.557, 1.616, 4.931], [4.557, 7.424, 4.931], [1.519, 1.616, 4.931], [1.519, 7.424, 4.931], [4.558, 4.225, 5.034], [4.558, 10.028, 5.032], [1.519, 4.226, 5.036], [1.519, 10.028, 5.034], [-0.0, 3.046, 6.853], [3.038, 3.046, 6.853], [3.042, 8.841, 6.866], [6.072, 8.841, 6.866], [6.076, 11.429, 6.934], [3.039, 11.429, 6.933], [3.042, 5.635, 6.961], [6.073, 5.635, 6.961], [1.519, 10.228, 7.053], [4.557, 10.228, 7.054], [4.557, 4.434, 7.055], [1.519, 4.44, 7.055], [-0.0, 1.433, 7.768], [3.038, 1.433, 7.768], [3.05, 7.246, 7.827], [6.065, 7.246, 7.827], [1.519, 1.47, 8.784], [4.557, 1.472, 8.785], [1.519, 7.276, 8.825], [4.558, 7.276, 8.869], [1.519, 10.131, 8.998], [4.557, 10.128, 9.005], [1.519, 4.31, 9.003], [4.558, 4.311, 9.008], [0.002, 10.133, 10.059], [3.036, 10.133, 10.06], [3.038, 4.332, 10.061], [6.078, 4.332, 10.061], [1.519, 1.433, 10.673], [4.557, 1.434, 10.674], [1.519, 7.246, 10.725], [6.076, 0.181, 10.895], [3.038, 0.181, 10.897], [4.558, 7.268, 10.81], [3.022, 5.974, 10.937], [0.017, 5.974, 10.936], [3.034, 2.688, 10.956], [0.005, 2.688, 10.956], [3.021, 8.515, 10.973], [0.018, 8.515, 10.973], [4.56, 4.723, 13.234], [4.561, 6.965, 13.646], [1.523, 6.72, 13.946], [3.061, 0.979, 13.968], [-0.016, 0.997, 13.956], [4.562, 9.75, 14.573], [3.085, 4.024, 14.742], [6.035, 4.025, 14.742], [1.523, 9.834, 14.719], [1.522, 2.234, 15.312], [0.018, 7.989, 15.338], [3.028, 7.991, 15.338], [4.56, 2.152, 15.45], [0.003, 5.537, 16.325], [3.042, 5.536, 16.325], [4.561, 11.261, 16.229], [1.523, 11.338, 16.321], [4.561, 8.232, 17.274], [1.523, 8.275, 17.288], [6.091, 2.449, 17.335], [3.031, 2.451, 17.337], [4.561, 4.32, 17.918], [1.522, 4.325, 17.884], [6.073, 10.128, 17.874], [3.05, 10.128, 17.873], [4.561, 6.724, 18.851], [1.523, 6.732, 18.848], [6.082, 0.9, 18.863], [3.04, 0.9, 18.863], [4.562, 9.819, 19.811], [1.523, 9.805, 19.811], [6.078, 4.002, 19.834], [3.044, 4.002, 19.834], [4.561, 2.118, 20.411], [1.523, 2.121, 20.422], [6.08, 7.934, 20.407], [3.044, 7.934, 20.407], [4.561, 11.323, 21.38], [1.523, 11.32, 21.377], [6.08, 5.52, 21.384], [3.042, 5.52, 21.384], [4.562, 8.232, 22.338], [1.524, 8.236, 22.337], [6.08, 2.416, 22.35], [3.041, 2.416, 22.35], [4.561, 4.307, 22.959], [1.522, 4.305, 22.961], [6.079, 10.119, 22.958], [3.044, 10.119, 22.958], [4.563, 6.673, 23.828], [1.525, 6.675, 23.827], [6.078, 0.867, 23.85], [3.04, 0.867, 23.85]]}}, {"contact_face": "(001)", "contact_strains_percent": [5.3, -5.7], "area_angstrom2": 70.6, "formula": "Ga64O96P40W16", "electron_barrier_eV": 1.47, "hole_barrier_eV": 2.71, "interface_energy_J_per_m2": 2.24, "k_mesh": [4, 2, 1], "largest_force_eV_per_angstrom": 0.092, "relaxation_settled": true, "thickest_mixed_layer_angstrom": 0.0, "contact_atoms": 56, "contact_atoms_over_3.6_angstrom_from_the_semiconductors": 45, "structure_from_the_learned_potential": {"lattice_angstrom": [[-6.077, 0.0, 0.0], [-3.038, -11.616, 0.0], [-0.478, 0.059, 38.463]], "species": ["P", "P", "P", "P", "W", "W", "W", "W", "P", "P", "P", "P", "P", "P", "P", "O", "O", "O", "O", "O", "O", "O", "O", "Ga", "Ga", "Ga", "Ga", "Ga", "Ga", "Ga", "Ga", "O", "O", "O", "O", "O", "O", "O", "O", "Ga", "Ga", "Ga", "Ga", "Ga", "Ga", "Ga", "Ga", "O", "O", "O", "O", "O", "O", "O", "O", "O", "O", "O", "O", "O", "O", "O", "O", "Ga", "Ga", "Ga", "Ga", "Ga", "Ga", "Ga", "Ga", "O", "O", "O", "O", "O", "O", "O", "O", "Ga", "Ga", "Ga", "Ga", "Ga", "Ga", "Ga", "Ga", "O", "O", "O", "O", "O", "O", "O", "O", "O", "O", "O", "O", "O", "O", "O", "O", "Ga", "Ga", "Ga", "Ga", "Ga", "Ga", "Ga", "Ga", "O", "O", "O", "O", "O", "O", "O", "O", "Ga", "Ga", "Ga", "Ga", "Ga", "Ga", "Ga", "Ga", "O", "O", "O", "O", "O", "O", "O", "O", "O", "O", "O", "O", "O", "O", "O", "O", "Ga", "Ga", "Ga", "Ga", "Ga", "Ga", "Ga", "Ga", "O", "O", "O", "O", "O", "O", "O", "O", "Ga", "Ga", "Ga", "Ga", "Ga", "Ga", "Ga", "Ga", "O", "O", "O", "O", "O", "O", "O", "O", "P", "P", "P", "P", "P", "P", "P", "P", "P", "W", "W", "W", "W", "P", "P", "P", "P", "P", "P", "P", "P", "W", "W", "W", "W", "P", "P", "P", "P", "P", "P", "P", "P", "W", "W", "W", "W", "P", "P", "P", "P"], "cartesian_positions_angstrom": [[-8.401, -10.952, -16.062], [-3.155, -8.02, -16.023], [-3.905, -5.104, -16.024], [-4.562, -2.203, -15.987], [-0.758, -1.24, -15.774], [-6.133, -4.141, -15.74], [-4.6, -9.977, -15.723], [-5.432, -7.064, -15.697], [-7.516, -7.583, -14.417], [-6.616, -10.703, -14.412], [-2.138, -4.475, -14.37], [-4.634, -11.561, -13.899], [-0.797, -2.773, -13.895], [-5.762, -8.767, -13.792], [-6.49, -5.722, -13.787], [-4.561, -4.122, -11.009], [-7.593, -9.929, -10.992], [-4.567, -1.602, -10.977], [-4.533, -7.403, -10.977], [-1.537, -4.126, -10.973], [-4.536, -9.927, -10.96], [-7.588, -7.409, -10.964], [-1.542, -1.602, -10.945], [-6.06, -8.672, -10.74], [-6.089, -2.864, -10.741], [-3.056, -2.865, -10.696], [-3.026, -8.671, -10.689], [-4.551, -5.755, -10.088], [-7.598, -11.57, -10.085], [-4.559, -11.569, -10.068], [-1.516, -5.763, -10.07], [-6.067, -5.749, -9.029], [-6.084, -11.555, -9.025], [-3.035, -11.556, -9.024], [-3.039, -5.749, -9.025], [-6.069, -8.696, -8.834], [-6.081, -2.896, -8.835], [-3.05, -2.897, -8.811], [-3.029, -8.697, -8.806], [-1.52, -2.861, -7.801], [-7.58, -8.667, -7.793], [-4.557, -8.666, -7.794], [-4.572, -2.86, -7.792], [-3.042, -0.046, -7.061], [-0.002, -0.042, -7.062], [-6.073, -5.849, -7.062], [-3.036, -5.853, -7.062], [-1.52, -1.244, -6.961], [-7.589, -7.048, -6.956], [-4.563, -1.244, -6.952], [-4.556, -7.051, -6.952], [-1.518, -4.462, -6.87], [-4.558, -10.27, -6.87], [-7.592, -10.27, -6.868], [-4.561, -4.463, -6.867], [-3.039, -11.456, -5.046], [-6.076, -11.457, -5.046], [-6.076, -5.648, -5.045], [-3.037, -5.649, -5.048], [-3.038, -8.846, -4.931], [-6.076, -8.846, -4.931], [-6.076, -3.038, -4.931], [-3.038, -3.038, -4.931], [-7.596, -10.055, -4.864], [-4.557, -10.055, -4.864], [-4.557, -4.247, -4.864], [-1.519, -4.247, -4.864], [-6.076, -1.428, -4.054], [-3.038, -1.428, -4.054], [-6.076, -7.236, -4.054], [-3.038, -7.236, -4.054], [-4.557, -1.385, -3.02], [-1.519, -1.385, -3.02], [-4.557, -7.193, -3.02], [-7.596, -7.193, -3.02], [-7.596, -10.19, -2.931], [-4.557, -10.19, -2.931], [-4.557, -4.382, -2.931], [-1.519, -4.382, -2.931], [-6.076, -10.147, -1.897], [-3.038, -10.147, -1.897], [-3.038, -4.339, -1.897], [-6.076, -4.339, -1.897], [-4.557, -1.52, -1.087], [-1.519, -1.52, -1.087], [-4.557, -7.328, -1.087], [-7.596, -7.328, -1.087], [-3.038, -2.729, -1.02], [-6.076, -2.729, -1.02], [-3.038, -8.537, -1.02], [-6.076, -8.537, -1.02], [-3.038, -0.118, -0.913], [-6.076, -0.118, -0.913], [-3.038, -5.926, -0.913], [-6.076, -5.926, -0.913], [-4.557, -1.303, 0.913], [-1.519, -1.303, 0.913], [-4.557, -7.111, 0.913], [-7.596, -7.111, 0.913], [-7.596, -10.308, 1.02], [-4.557, -10.308, 1.02], [-4.557, -4.5, 1.02], [-1.519, -4.5, 1.02], [-6.076, -11.517, 1.087], [-3.038, -11.517, 1.087], [-3.038, -5.709, 1.087], [-6.076, -5.709, 1.087], [-4.557, -2.89, 1.897], [-1.519, -2.89, 1.897], [-4.557, -8.698, 1.897], [-7.596, -8.698, 1.897], [-3.038, -2.847, 2.931], [-6.076, -2.847, 2.931], [-3.038, -8.655, 2.931], [-6.076, -8.655, 2.931], [-3.038, -0.036, 3.02], [-6.076, -0.036, 3.02], [-3.038, -5.844, 3.02], [-6.076, -5.844, 3.02], [-4.557, -11.61, 4.054], [-7.596, -11.61, 4.054], [-1.519, -5.802, 4.054], [-4.557, -5.802, 4.054], [-3.038, -2.982, 4.864], [-6.076, -2.982, 4.864], [-3.038, -8.79, 4.864], [-6.076, -8.79, 4.864], [-1.519, -4.192, 4.931], [-4.557, -4.192, 4.931], [-7.596, -10.0, 4.931], [-4.557, -10.0, 4.931], [-1.519, -1.578, 5.051], [-4.556, -1.58, 5.049], [-7.596, -7.389, 5.048], [-4.557, -7.39, 5.051], [-6.077, -2.764, 6.866], [-3.037, -2.763, 6.869], [-6.081, -8.577, 6.875], [-3.033, -8.578, 6.877], [-6.079, -5.99, 6.952], [-3.04, -5.99, 6.957], [-6.072, -0.173, 6.967], [-3.043, -0.175, 6.973], [-4.56, -7.19, 7.062], [-7.598, -7.189, 7.062], [-1.518, -1.368, 7.059], [-4.559, -1.377, 7.061], [-6.077, -4.37, 7.78], [-3.035, -4.369, 7.784], [-6.087, -10.173, 7.814], [-3.019, -10.175, 7.815], [-4.558, -4.336, 8.805], [-1.516, -4.338, 8.812], [-4.553, -10.142, 8.817], [-7.591, -10.143, 8.869], [-4.564, -7.291, 9.027], [-1.513, -1.484, 9.023], [-7.597, -7.288, 9.031], [-4.564, -1.485, 9.03], [-3.036, -1.465, 10.063], [-3.043, -7.279, 10.075], [-6.079, -7.28, 10.087], [-6.079, -1.465, 10.091], [-4.563, -4.366, 10.689], [-4.556, -10.156, 10.697], [-1.515, -4.377, 10.702], [-7.591, -10.164, 10.799], [-3.046, -5.626, 10.952], [-3.034, -3.111, 10.966], [-3.046, -11.427, 10.968], [-6.058, -11.442, 10.969], [-6.075, -5.626, 10.962], [-6.073, -3.114, 10.985], [-3.052, -8.902, 10.999], [-6.063, -8.911, 10.998], [-1.745, -1.313, 13.224], [-7.721, -10.501, 13.758], [-3.86, -1.836, 13.769], [-2.242, -7.629, 13.877], [-2.881, -4.745, 13.973], [-5.15, -8.333, 14.666], [-5.858, -5.512, 14.675], [-6.685, -2.551, 14.72], [-4.399, -11.314, 14.741], [-3.0, -9.362, 15.349], [-4.484, -3.562, 15.334], [-5.219, -0.618, 15.387], [-3.709, -6.467, 15.401], [-7.366, -5.855, 16.279], [-6.632, -8.726, 16.283], [-2.072, -2.962, 16.304], [-5.892, -11.65, 16.312], [-5.128, -2.177, 17.304], [-8.927, -10.876, 17.315], [-4.374, -5.059, 17.314], [-3.611, -7.979, 17.327], [-1.279, -1.186, 17.876], [-5.083, -9.9, 17.862], [-6.604, -4.09, 17.862], [-5.832, -6.994, 17.876], [-3.65, -1.8, 18.862], [-7.453, -10.488, 18.87], [-2.903, -4.685, 18.877], [-2.138, -7.595, 18.881], [-6.72, -2.569, 19.822], [-4.43, -11.287, 19.809], [-5.964, -5.482, 19.819], [-5.195, -8.382, 19.818], [-4.491, -3.55, 20.423], [-5.225, -0.646, 20.401], [-3.715, -6.445, 20.452], [-2.942, -9.35, 20.447], [-2.171, -2.946, 21.327], [-5.941, -11.698, 21.318], [-7.484, -5.869, 21.318], [-6.712, -8.768, 21.325]]}, "structure_relaxed_in_r2scan": {"lattice_angstrom": [[-6.077, 0.0, 0.0], [-3.038, -11.616, 0.0], [-0.527, 0.057, 38.466]], "species": ["P", "P", "P", "P", "W", "W", "W", "W", "P", "P", "P", "P", "P", "P", "P", "O", "O", "O", "O", "O", "O", "O", "O", "Ga", "Ga", "Ga", "Ga", "Ga", "Ga", "Ga", "Ga", "O", "O", "O", "O", "O", "O", "O", "O", "Ga", "Ga", "Ga", "Ga", "Ga", "Ga", "Ga", "Ga", "O", "O", "O", "O", "O", "O", "O", "O", "O", "O", "O", "O", "O", "O", "O", "O", "Ga", "Ga", "Ga", "Ga", "Ga", "Ga", "Ga", "Ga", "O", "O", "O", "O", "O", "O", "O", "O", "Ga", "Ga", "Ga", "Ga", "Ga", "Ga", "Ga", "Ga", "O", "O", "O", "O", "O", "O", "O", "O", "O", "O", "O", "O", "O", "O", "O", "O", "Ga", "Ga", "Ga", "Ga", "Ga", "Ga", "Ga", "Ga", "O", "O", "O", "O", "O", "O", "O", "O", "Ga", "Ga", "Ga", "Ga", "Ga", "Ga", "Ga", "Ga", "O", "O", "O", "O", "O", "O", "O", "O", "O", "O", "O", "O", "O", "O", "O", "O", "Ga", "Ga", "Ga", "Ga", "Ga", "Ga", "Ga", "Ga", "O", "O", "O", "O", "O", "O", "O", "O", "Ga", "Ga", "Ga", "Ga", "Ga", "Ga", "Ga", "Ga", "O", "O", "O", "O", "O", "O", "O", "O", "P", "P", "P", "P", "P", "P", "P", "P", "P", "W", "W", "W", "W", "P", "P", "P", "P", "P", "P", "P", "P", "W", "W", "W", "W", "P", "P", "P", "P", "P", "P", "P", "P", "W", "W", "W", "W", "P", "P", "P", "P"], "cartesian_positions_angstrom": [[-8.327, -10.953, -16.108], [-3.107, -8.032, -16.053], [-3.85, -5.109, -16.042], [-4.47, -2.155, -16.025], [-0.705, -1.225, -15.756], [-6.092, -4.124, -15.716], [-4.593, -9.993, -15.676], [-5.414, -7.063, -15.658], [-7.566, -7.587, -14.442], [-6.71, -10.735, -14.44], [-2.168, -4.443, -14.351], [-4.768, -11.674, -13.887], [-0.792, -2.752, -13.866], [-5.804, -8.787, -13.791], [-6.481, -5.718, -13.774], [-4.564, -4.12, -10.983], [-7.598, -9.93, -10.975], [-4.565, -1.604, -10.963], [-4.536, -7.406, -10.96], [-1.54, -4.123, -10.946], [-4.537, -9.927, -10.951], [-7.596, -7.411, -10.943], [-1.54, -1.604, -10.923], [-6.066, -8.674, -10.751], [-6.09, -2.866, -10.731], [-3.055, -2.866, -10.691], [-3.027, -8.671, -10.689], [-4.557, -5.759, -10.083], [-7.6, -11.571, -10.084], [-4.56, -11.566, -10.062], [-1.521, -5.766, -10.064], [-6.072, -5.749, -9.018], [-6.086, -11.555, -9.016], [-3.035, -11.558, -9.014], [-3.044, -5.749, -9.013], [-6.07, -8.696, -8.837], [-6.081, -2.891, -8.825], [-3.052, -2.891, -8.804], [-3.032, -8.697, -8.804], [-1.522, -2.858, -7.801], [-7.58, -8.666, -7.8], [-4.56, -8.666, -7.801], [-4.572, -2.857, -7.79], [-3.042, -0.044, -7.058], [-0.002, -0.04, -7.058], [-6.075, -5.849, -7.058], [-3.038, -5.853, -7.058], [-1.521, -1.241, -6.957], [-7.591, -7.049, -6.955], [-4.563, -1.241, -6.946], [-4.559, -7.051, -6.952], [-1.52, -4.463, -6.866], [-4.56, -10.27, -6.867], [-7.592, -10.269, -6.865], [-4.562, -4.464, -6.863], [-3.039, -11.452, -5.04], [-6.076, -11.453, -5.039], [-6.077, -5.644, -5.038], [-3.037, -5.645, -5.041], [-3.038, -8.846, -4.931], [-6.076, -8.846, -4.931], [-6.076, -3.038, -4.931], [-3.038, -3.038, -4.931], [-7.596, -10.055, -4.864], [-4.557, -10.055, -4.864], [-4.557, -4.247, -4.864], [-1.519, -4.247, -4.864], [-6.076, -1.428, -4.054], [-3.038, -1.428, -4.054], [-6.076, -7.236, -4.054], [-3.038, -7.236, -4.054], [-4.557, -1.385, -3.02], [-1.519, -1.385, -3.02], [-4.557, -7.193, -3.02], [-7.596, -7.193, -3.02], [-7.596, -10.19, -2.931], [-4.557, -10.19, -2.931], [-4.557, -4.382, -2.931], [-1.519, -4.382, -2.931], [-6.076, -10.147, -1.897], [-3.038, -10.147, -1.897], [-3.038, -4.339, -1.897], [-6.076, -4.339, -1.897], [-4.557, -1.52, -1.087], [-1.519, -1.52, -1.087], [-4.557, -7.328, -1.087], [-7.596, -7.328, -1.087], [-3.038, -2.729, -1.02], [-6.076, -2.729, -1.02], [-3.038, -8.537, -1.02], [-6.076, -8.537, -1.02], [-3.038, -0.118, -0.913], [-6.076, -0.118, -0.913], [-3.038, -5.926, -0.913], [-6.076, -5.926, -0.913], [-4.557, -1.303, 0.913], [-1.519, -1.303, 0.913], [-4.557, -7.111, 0.913], [-7.596, -7.111, 0.913], [-7.596, -10.308, 1.02], [-4.557, -10.308, 1.02], [-4.557, -4.5, 1.02], [-1.519, -4.5, 1.02], [-6.076, -11.517, 1.087], [-3.038, -11.517, 1.087], [-3.038, -5.709, 1.087], [-6.076, -5.709, 1.087], [-4.557, -2.89, 1.897], [-1.519, -2.89, 1.897], [-4.557, -8.698, 1.897], [-7.596, -8.698, 1.897], [-3.038, -2.847, 2.931], [-6.076, -2.847, 2.931], [-3.038, -8.655, 2.931], [-6.076, -8.655, 2.931], [-3.038, -0.036, 3.02], [-6.076, -0.036, 3.02], [-3.038, -5.844, 3.02], [-6.076, -5.844, 3.02], [-4.557, -11.61, 4.054], [-7.596, -11.61, 4.054], [-1.519, -5.802, 4.054], [-4.557, -5.802, 4.054], [-3.038, -2.982, 4.864], [-6.076, -2.982, 4.864], [-3.038, -8.79, 4.864], [-6.076, -8.79, 4.864], [-1.519, -4.192, 4.931], [-4.557, -4.192, 4.931], [-7.596, -10.0, 4.931], [-4.557, -10.0, 4.931], [-1.519, -1.583, 5.041], [-4.556, -1.585, 5.038], [-7.596, -7.394, 5.037], [-4.557, -7.394, 5.04], [-6.077, -2.766, 6.86], [-3.038, -2.766, 6.862], [-6.082, -8.577, 6.866], [-3.034, -8.578, 6.869], [-6.078, -5.993, 6.946], [-3.04, -5.992, 6.951], [-6.071, -0.177, 6.96], [-3.042, -0.179, 6.964], [-4.559, -7.193, 7.059], [-7.597, -7.192, 7.059], [-1.517, -1.373, 7.055], [-4.557, -1.381, 7.057], [-6.078, -4.375, 7.783], [-3.037, -4.373, 7.788], [-6.09, -10.177, 7.81], [-3.023, -10.18, 7.812], [-4.559, -4.34, 8.803], [-1.517, -4.345, 8.809], [-4.557, -10.144, 8.805], [-7.593, -10.146, 8.855], [-4.564, -7.293, 9.014], [-1.512, -1.493, 9.007], [-7.598, -7.291, 9.019], [-4.559, -1.492, 9.016], [-3.033, -1.475, 10.056], [-3.044, -7.284, 10.068], [-6.08, -7.286, 10.081], [-6.077, -1.477, 10.076], [-4.564, -4.373, 10.693], [-4.558, -10.166, 10.688], [-1.514, -4.385, 10.704], [-7.59, -10.177, 10.786], [-3.048, -5.63, 10.932], [-3.028, -3.124, 10.944], [-3.049, -11.433, 10.926], [-6.055, -11.448, 10.941], [-6.075, -5.632, 10.942], [-6.074, -3.118, 10.973], [-3.056, -8.912, 10.976], [-6.066, -8.923, 10.967], [-1.711, -1.279, 13.299], [-7.87, -10.551, 13.686], [-3.856, -1.82, 13.738], [-2.272, -7.606, 13.837], [-2.849, -4.724, 13.969], [-5.136, -8.298, 14.577], [-5.876, -5.481, 14.623], [-6.653, -2.526, 14.762], [-4.389, -11.295, 14.814], [-3.024, -9.349, 15.338], [-4.491, -3.562, 15.339], [-5.217, -0.609, 15.437], [-3.719, -6.448, 15.418], [-7.354, -5.837, 16.265], [-6.592, -8.691, 16.247], [-2.091, -2.961, 16.298], [-5.926, -11.62, 16.34], [-5.142, -2.184, 17.321], [-8.931, -10.856, 17.323], [-4.393, -5.058, 17.314], [-3.622, -7.959, 17.328], [-1.298, -1.182, 17.878], [-5.076, -9.88, 17.901], [-6.619, -4.087, 17.894], [-5.837, -6.984, 17.918], [-3.635, -1.794, 18.843], [-7.424, -10.466, 18.854], [-2.895, -4.675, 18.859], [-2.122, -7.577, 18.871], [-6.709, -2.55, 19.845], [-4.393, -11.29, 19.833], [-5.953, -5.444, 19.851], [-5.173, -8.356, 19.845], [-4.485, -3.532, 20.423], [-5.192, -0.636, 20.39], [-3.694, -6.422, 20.472], [-2.91, -9.333, 20.456], [-2.142, -2.931, 21.339], [-5.916, -11.681, 21.321], [-7.471, -5.845, 21.355], [-6.689, -8.767, 21.349]]}}, {"contact_face": "(001)", "contact_strains_percent": [5.1, -5.5], "area_angstrom2": 70.6, "formula": "Ga64O96P50W20", "electron_barrier_eV": 1.6, "hole_barrier_eV": 2.58, "interface_energy_J_per_m2": 2.11, "rough_electron_barriers_at_the_semiconductors_upper_and_lower_faces_from_the_field_in_its_middle_eV": [1.42, 1.79], "k_mesh": [4, 4, 1], "largest_force_eV_per_angstrom": 0.116, "relaxation_settled": true, "thickest_mixed_layer_angstrom": 0.0, "contact_atoms": 70, "contact_atoms_over_3.6_angstrom_from_the_semiconductors": 60, "structure_from_the_learned_potential": {"lattice_angstrom": [[3.038, 5.808, 0.0], [-9.115, 5.808, 0.0], [1.112, -4.15, 41.225]], "species": ["P", "P", "P", "P", "W", "W", "W", "W", "P", "P", "P", "P", "P", "P", "P", "P", "P", "O", "O", "O", "O", "O", "O", "O", "O", "Ga", "Ga", "Ga", "Ga", "Ga", "Ga", "Ga", "Ga", "O", "O", "O", "O", "O", "O", "O", "O", "Ga", "Ga", "Ga", "Ga", "Ga", "Ga", "Ga", "Ga", "O", "O", "O", "O", "O", "O", "O", "O", "O", "O", "O", "O", "O", "O", "O", "O", "Ga", "Ga", "Ga", "Ga", "Ga", "Ga", "Ga", "Ga", "O", "O", "O", "O", "O", "O", "O", "O", "Ga", "Ga", "Ga", "Ga", "Ga", "Ga", "Ga", "Ga", "O", "O", "O", "O", "O", "O", "O", "O", "O", "O", "O", "O", "O", "O", "O", "O", "Ga", "Ga", "Ga", "Ga", "Ga", "Ga", "Ga", "Ga", "O", "O", "O", "O", "O", "O", "O", "O", "Ga", "Ga", "Ga", "Ga", "Ga", "Ga", "Ga", "Ga", "O", "O", "O", "O", "O", "O", "O", "O", "O", "O", "O", "O", "O", "O", "O", "O", "Ga", "Ga", "Ga", "Ga", "Ga", "Ga", "Ga", "Ga", "O", "O", "O", "O", "O", "O", "O", "O", "Ga", "Ga", "Ga", "Ga", "Ga", "Ga", "Ga", "Ga", "O", "O", "O", "O", "O", "O", "O", "O", "P", "P", "P", "P", "P", "P", "P", "P", "P", "W", "W", "W", "W", "P", "P", "P", "P", "P", "P", "P", "P", "W", "W", "W", "W", "P", "P", "P", "P", "P", "P", "P", "P", "W", "W", "W", "W", "P", "P", "P", "P", "P", "P", "P", "P", "W", "W", "W", "W", "P", "P", "P", "P"], "cartesian_positions_angstrom": [[-5.348, 10.562, -16.412], [-3.105, 3.197, -16.304], [-6.895, 7.503, -16.302], [-1.54, 6.063, -16.268], [-3.848, 5.508, -15.949], [-2.426, 8.358, -15.919], [-0.103, 1.188, -15.863], [1.523, 4.021, -15.847], [-4.229, 9.597, -14.858], [-2.033, 2.271, -14.648], [-5.564, 6.637, -14.543], [-0.137, 5.216, -14.445], [-3.407, 6.925, -14.047], [-5.363, 4.478, -14.014], [-0.079, 3.034, -13.979], [2.114, 5.575, -13.912], [-6.141, 9.355, -13.726], [-7.596, 7.484, -11.004], [-1.53, 1.68, -10.999], [-1.519, 7.493, -10.992], [-4.55, 7.491, -10.973], [-1.533, 4.201, -10.971], [-4.536, 10.018, -10.974], [1.508, 4.211, -10.967], [-4.548, 4.202, -10.933], [-6.077, 8.748, -10.754], [-0.006, 2.936, -10.746], [-3.031, 8.747, -10.69], [-3.04, 2.938, -10.693], [-1.519, 5.85, -10.083], [1.517, 5.857, -10.077], [-7.591, 5.858, -10.079], [-4.553, 5.857, -10.063], [0.001, 0.059, -9.034], [-0.002, 5.87, -9.029], [-6.077, 5.869, -9.022], [-3.03, 5.871, -9.021], [-6.077, 8.725, -8.846], [-0.003, 2.91, -8.842], [-3.037, 8.721, -8.807], [-3.037, 2.908, -8.806], [1.519, 2.946, -7.816], [-4.569, 8.756, -7.798], [-1.509, 2.947, -7.794], [-4.556, 2.949, -7.779], [-6.078, 11.572, -7.064], [0.002, 5.762, -7.062], [-6.08, 5.766, -7.058], [-3.036, 5.765, -7.058], [1.52, 4.561, -6.969], [-4.561, 10.374, -6.96], [-1.515, 4.563, -6.956], [-4.556, 4.57, -6.953], [-7.597, 7.157, -6.875], [-4.561, 7.154, -6.87], [-1.516, 1.343, -6.87], [-1.518, 7.151, -6.864], [-3.038, 5.967, -5.046], [0.003, 5.966, -5.049], [-6.078, 5.967, -5.047], [0.001, 0.158, -5.05], [-3.038, 8.578, -4.931], [-3.038, 2.77, -4.931], [-6.076, 8.578, -4.931], [0.0, 2.77, -4.931], [-1.519, 7.369, -4.864], [-1.519, 1.561, -4.864], [-4.557, 7.369, -4.864], [-7.596, 7.369, -4.864], [-3.038, 4.38, -4.054], [0.0, 4.38, -4.054], [-6.076, 4.38, -4.054], [-6.076, 10.188, -4.054], [-1.519, 4.423, -3.02], [1.519, 4.423, -3.02], [-4.557, 4.423, -3.02], [-4.557, 10.231, -3.02], [-1.519, 7.234, -2.931], [-1.519, 1.426, -2.931], [-4.557, 7.234, -2.931], [-7.596, 7.234, -2.931], [0.0, 7.276, -1.897], [0.0, 1.469, -1.897], [-3.038, 7.276, -1.897], [-6.076, 7.276, -1.897], [-1.519, 4.288, -1.087], [1.519, 4.288, -1.087], [-4.557, 4.288, -1.087], [-4.557, 10.096, -1.087], [0.0, 3.079, -1.02], [-6.076, 8.886, -1.02], [-3.038, 3.079, -1.02], [-3.038, 8.886, -1.02], [0.0, 5.69, -0.913], [-6.076, 11.498, -0.913], [-3.038, 5.69, -0.913], [-6.076, 5.69, -0.913], [-1.519, 4.504, 0.913], [1.519, 4.504, 0.913], [-4.557, 4.504, 0.913], [-4.557, 10.312, 0.913], [-1.519, 7.116, 1.02], [-1.519, 1.308, 1.02], [-4.557, 7.116, 1.02], [-7.596, 7.116, 1.02], [0.0, 5.907, 1.087], [0.0, 0.099, 1.087], [-3.038, 5.907, 1.087], [-6.076, 5.907, 1.087], [-1.519, 2.918, 1.897], [1.519, 2.918, 1.897], [-4.557, 2.918, 1.897], [-4.557, 8.726, 1.897], [0.0, 2.961, 2.931], [-6.076, 8.769, 2.931], [-3.038, 2.961, 2.931], [-3.038, 8.769, 2.931], [0.0, 5.772, 3.02], [-6.076, 11.58, 3.02], [-3.038, 5.772, 3.02], [-6.076, 5.772, 3.02], [1.519, 5.814, 4.054], [-7.596, 5.814, 4.054], [-1.519, 5.814, 4.054], [-4.557, 5.814, 4.054], [0.0, 2.826, 4.864], [-6.076, 8.634, 4.864], [-3.038, 2.826, 4.864], [-3.038, 8.634, 4.864], [-7.596, 7.424, 4.931], [-4.557, 7.424, 4.931], [-1.519, 1.616, 4.931], [-1.519, 7.424, 4.931], [1.519, 4.229, 5.051], [-4.558, 10.036, 5.051], [-1.519, 4.227, 5.05], [-4.557, 4.228, 5.049], [0.001, 3.042, 6.873], [-3.034, 8.85, 6.871], [-6.078, 8.85, 6.874], [-3.042, 3.04, 6.873], [-6.075, 11.439, 6.966], [-3.036, 5.626, 6.962], [-6.082, 5.632, 6.963], [-0.003, 5.628, 6.962], [1.519, 4.433, 7.061], [-1.52, 4.426, 7.059], [-4.562, 4.435, 7.058], [-4.559, 10.238, 7.062], [-3.029, 7.247, 7.791], [0.008, 1.442, 7.802], [-0.005, 7.246, 7.798], [-6.087, 7.25, 7.803], [-4.553, 7.276, 8.808], [-1.52, 1.474, 8.817], [-7.598, 7.288, 8.844], [-1.519, 7.271, 8.837], [1.519, 4.336, 9.03], [-1.518, 4.322, 9.028], [-4.564, 4.318, 9.026], [-4.551, 10.137, 9.029], [-3.042, 4.33, 10.066], [0.002, 4.333, 10.08], [-6.072, 10.168, 10.077], [-6.076, 4.339, 10.088], [-4.562, 7.26, 10.688], [-1.514, 1.441, 10.702], [-1.525, 7.224, 10.738], [-7.592, 7.274, 10.757], [-6.074, 6.002, 10.954], [-3.051, 5.971, 10.968], [-6.061, 8.526, 10.965], [0.01, 5.979, 10.976], [-0.004, 0.196, 10.968], [-3.039, 2.69, 10.983], [-3.046, 8.497, 10.991], [-0.013, 2.709, 11.007], [-4.573, 4.429, 13.291], [-1.243, 6.348, 13.926], [-2.689, 3.401, 13.914], [-7.077, 7.527, 13.918], [-5.516, 10.451, 13.944], [-4.421, 6.201, 14.671], [-2.874, 9.181, 14.729], [-0.191, 2.193, 14.732], [1.337, 5.081, 14.732], [-1.03, 4.425, 15.348], [0.467, 7.262, 15.367], [-5.177, 8.527, 15.34], [-6.703, 5.65, 15.446], [-3.133, 5.528, 16.315], [-1.601, 8.422, 16.332], [-6.938, 9.882, 16.452], [-8.481, 7.018, 16.475], [-5.656, 6.952, 17.264], [-4.132, 9.841, 17.274], [-0.228, 5.633, 17.297], [-1.741, 2.724, 17.292], [0.491, 3.27, 17.988], [2.003, 6.155, 17.988], [-3.347, 7.536, 17.854], [-4.856, 4.636, 17.894], [-6.775, 7.75, 18.936], [-5.263, 10.637, 18.938], [-1.459, 6.332, 18.913], [-2.971, 3.428, 18.912], [-4.293, 6.253, 19.77], [-2.774, 9.167, 19.77], [1.047, 4.829, 19.851], [-0.475, 1.931, 19.839], [-1.232, 4.286, 20.424], [0.286, 7.182, 20.421], [-5.036, 8.612, 20.43], [-6.558, 5.711, 20.422], [-3.118, 5.535, 21.428], [-1.585, 8.446, 21.412], [2.22, 4.072, 21.487], [0.702, 1.176, 21.469], [-5.592, 7.008, 22.305], [-4.086, 9.927, 22.313], [-0.263, 5.555, 22.314], [-1.781, 2.648, 22.306], [0.471, 3.202, 22.986], [2.005, 6.127, 22.97], [-3.329, 7.611, 22.922], [-4.86, 4.647, 22.928], [-6.778, 7.748, 23.934], [-5.268, 10.685, 23.932], [-1.5, 6.306, 23.879], [-3.023, 3.384, 23.869]]}, "structure_relaxed_in_r2scan": {"lattice_angstrom": [[3.038, 5.808, 0.0], [-9.115, 5.808, 0.0], [1.082, -3.991, 41.229]], "species": ["P", "P", "P", "P", "W", "W", "W", "W", "P", "P", "P", "P", "P", "P", "P", "P", "P", "O", "O", "O", "O", "O", "O", "O", "O", "Ga", "Ga", "Ga", "Ga", "Ga", "Ga", "Ga", "Ga", "O", "O", "O", "O", "O", "O", "O", "O", "Ga", "Ga", "Ga", "Ga", "Ga", "Ga", "Ga", "Ga", "O", "O", "O", "O", "O", "O", "O", "O", "O", "O", "O", "O", "O", "O", "O", "O", "Ga", "Ga", "Ga", "Ga", "Ga", "Ga", "Ga", "Ga", "O", "O", "O", "O", "O", "O", "O", "O", "Ga", "Ga", "Ga", "Ga", "Ga", "Ga", "Ga", "Ga", "O", "O", "O", "O", "O", "O", "O", "O", "O", "O", "O", "O", "O", "O", "O", "O", "Ga", "Ga", "Ga", "Ga", "Ga", "Ga", "Ga", "Ga", "O", "O", "O", "O", "O", "O", "O", "O", "Ga", "Ga", "Ga", "Ga", "Ga", "Ga", "Ga", "Ga", "O", "O", "O", "O", "O", "O", "O", "O", "O", "O", "O", "O", "O", "O", "O", "O", "Ga", "Ga", "Ga", "Ga", "Ga", "Ga", "Ga", "Ga", "O", "O", "O", "O", "O", "O", "O", "O", "Ga", "Ga", "Ga", "Ga", "Ga", "Ga", "Ga", "Ga", "O", "O", "O", "O", "O", "O", "O", "O", "P", "P", "P", "P", "P", "P", "P", "P", "P", "W", "W", "W", "W", "P", "P", "P", "P", "P", "P", "P", "P", "W", "W", "W", "W", "P", "P", "P", "P", "P", "P", "P", "P", "W", "W", "W", "W", "P", "P", "P", "P", "P", "P", "P", "P", "W", "W", "W", "W", "P", "P", "P", "P"], "cartesian_positions_angstrom": [[-5.333, 10.371, -16.379], [-3.069, 3.023, -16.295], [-6.869, 7.381, -16.202], [-1.508, 5.799, -16.284], [-3.814, 5.333, -15.842], [-2.356, 8.171, -15.807], [-0.054, 0.989, -15.778], [1.552, 3.947, -15.717], [-4.193, 9.421, -14.833], [-2.017, 2.056, -14.653], [-5.546, 6.526, -14.483], [-0.228, 5.176, -14.525], [-3.335, 6.78, -13.967], [-5.404, 4.355, -13.918], [-0.216, 3.041, -13.896], [2.371, 5.505, -13.772], [-6.07, 9.246, -13.664], [-7.594, 7.485, -10.983], [-1.542, 1.694, -10.953], [-1.525, 7.498, -10.965], [-4.54, 7.491, -10.955], [-1.543, 4.204, -10.945], [-4.524, 10.022, -10.939], [1.507, 4.2, -10.921], [-4.546, 4.21, -10.901], [-6.071, 8.749, -10.766], [-0.008, 2.938, -10.76], [-3.03, 8.756, -10.679], [-3.044, 2.943, -10.68], [-1.521, 5.852, -10.078], [1.514, 5.857, -10.072], [-7.592, 5.863, -10.071], [-4.552, 5.865, -10.048], [-0.0, 0.061, -9.018], [-0.007, 5.872, -9.012], [-6.077, 5.872, -9.003], [-3.029, 5.875, -8.999], [-6.073, 8.724, -8.846], [-0.007, 2.914, -8.841], [-3.035, 8.725, -8.792], [-3.041, 2.917, -8.79], [1.519, 2.95, -7.832], [-4.572, 8.76, -7.801], [-1.507, 2.949, -7.796], [-4.558, 2.952, -7.771], [-6.077, 11.574, -7.064], [0.002, 5.761, -7.061], [-6.081, 5.769, -7.055], [-3.036, 5.764, -7.053], [1.52, 4.561, -6.964], [-4.562, 10.374, -6.949], [-1.516, 4.563, -6.942], [-4.559, 4.571, -6.936], [-7.596, 7.162, -6.869], [-4.562, 7.158, -6.86], [-1.516, 1.343, -6.862], [-1.519, 7.149, -6.852], [-3.038, 5.972, -5.033], [0.004, 5.97, -5.036], [-6.081, 5.972, -5.034], [-0.001, 0.163, -5.037], [-3.038, 8.578, -4.931], [-3.038, 2.77, -4.931], [-6.076, 8.578, -4.931], [0.0, 2.77, -4.931], [-1.519, 7.369, -4.864], [-1.519, 1.561, -4.864], [-4.557, 7.369, -4.864], [-7.596, 7.369, -4.864], [-3.038, 4.38, -4.054], [0.0, 4.38, -4.054], [-6.076, 4.38, -4.054], [-6.076, 10.188, -4.054], [-1.519, 4.423, -3.02], [1.519, 4.423, -3.02], [-4.557, 4.423, -3.02], [-4.557, 10.231, -3.02], [-1.519, 7.234, -2.931], [-1.519, 1.426, -2.931], [-4.557, 7.234, -2.931], [-7.596, 7.234, -2.931], [0.0, 7.276, -1.897], [0.0, 1.469, -1.897], [-3.038, 7.276, -1.897], [-6.076, 7.276, -1.897], [-1.519, 4.288, -1.087], [1.519, 4.288, -1.087], [-4.557, 4.288, -1.087], [-4.557, 10.096, -1.087], [0.0, 3.079, -1.02], [-6.076, 8.886, -1.02], [-3.038, 3.079, -1.02], [-3.038, 8.886, -1.02], [0.0, 5.69, -0.913], [-6.076, 11.498, -0.913], [-3.038, 5.69, -0.913], [-6.076, 5.69, -0.913], [-1.519, 4.504, 0.913], [1.519, 4.504, 0.913], [-4.557, 4.504, 0.913], [-4.557, 10.312, 0.913], [-1.519, 7.116, 1.02], [-1.519, 1.308, 1.02], [-4.557, 7.116, 1.02], [-7.596, 7.116, 1.02], [0.0, 5.907, 1.087], [0.0, 0.099, 1.087], [-3.038, 5.907, 1.087], [-6.076, 5.907, 1.087], [-1.519, 2.918, 1.897], [1.519, 2.918, 1.897], [-4.557, 2.918, 1.897], [-4.557, 8.726, 1.897], [0.0, 2.961, 2.931], [-6.076, 8.769, 2.931], [-3.038, 2.961, 2.931], [-3.038, 8.769, 2.931], [0.0, 5.772, 3.02], [-6.076, 11.58, 3.02], [-3.038, 5.772, 3.02], [-6.076, 5.772, 3.02], [1.519, 5.814, 4.054], [-7.596, 5.814, 4.054], [-1.519, 5.814, 4.054], [-4.557, 5.814, 4.054], [0.0, 2.826, 4.864], [-6.076, 8.634, 4.864], [-3.038, 2.826, 4.864], [-3.038, 8.634, 4.864], [-7.596, 7.424, 4.931], [-4.557, 7.424, 4.931], [-1.519, 1.616, 4.931], [-1.519, 7.424, 4.931], [1.518, 4.225, 5.041], [-4.559, 10.032, 5.042], [-1.521, 4.223, 5.04], [-4.559, 4.225, 5.041], [-0.001, 3.044, 6.864], [-3.039, 8.853, 6.861], [-6.079, 8.853, 6.865], [-3.042, 3.043, 6.864], [-6.077, 11.44, 6.956], [-3.04, 5.627, 6.95], [-6.081, 5.633, 6.951], [-0.003, 5.631, 6.95], [1.518, 4.432, 7.061], [-1.52, 4.429, 7.058], [-4.562, 4.433, 7.057], [-4.559, 10.239, 7.062], [-3.038, 7.246, 7.788], [0.001, 1.44, 7.801], [-0.005, 7.246, 7.796], [-6.087, 7.248, 7.8], [-4.557, 7.282, 8.803], [-1.523, 1.476, 8.812], [-7.6, 7.288, 8.827], [-1.525, 7.276, 8.817], [1.515, 4.335, 9.018], [-1.518, 4.333, 9.016], [-4.567, 4.329, 9.013], [-4.554, 10.139, 9.019], [-3.044, 4.344, 10.06], [-0.001, 4.342, 10.081], [-6.077, 10.164, 10.074], [-6.078, 4.346, 10.085], [-4.563, 7.266, 10.691], [-1.519, 1.447, 10.705], [-1.522, 7.238, 10.717], [-7.605, 7.272, 10.737], [-6.082, 6.012, 10.932], [-3.046, 5.992, 10.94], [-6.072, 8.518, 10.947], [0.004, 5.989, 10.953], [-0.01, 0.195, 10.942], [-3.044, 2.698, 10.943], [-3.042, 8.504, 10.972], [-0.013, 2.712, 10.979], [-4.556, 4.448, 13.391], [-1.307, 6.266, 14.05], [-2.691, 3.336, 13.967], [-6.756, 7.474, 13.965], [-5.282, 10.432, 13.985], [-4.242, 6.228, 14.755], [-2.774, 9.141, 14.806], [-0.336, 2.043, 14.631], [1.244, 4.95, 14.702], [-1.038, 4.281, 15.46], [0.428, 7.147, 15.466], [-5.04, 8.508, 15.388], [-6.563, 5.63, 15.501], [-3.071, 5.471, 16.424], [-1.555, 8.386, 16.431], [-6.914, 9.859, 16.442], [-8.48, 6.98, 16.378], [-5.6, 6.933, 17.347], [-4.088, 9.832, 17.355], [-0.215, 5.58, 17.367], [-1.737, 2.668, 17.352], [0.502, 3.242, 17.998], [2.024, 6.142, 18.003], [-3.318, 7.535, 17.949], [-4.832, 4.633, 17.981], [-6.752, 7.739, 18.964], [-5.237, 10.647, 18.975], [-1.436, 6.304, 18.978], [-2.945, 3.399, 18.969], [-4.261, 6.236, 19.844], [-2.741, 9.153, 19.854], [1.068, 4.816, 19.888], [-0.45, 1.913, 19.863], [-1.207, 4.242, 20.501], [0.312, 7.147, 20.492], [-5.011, 8.585, 20.491], [-6.531, 5.681, 20.491], [-3.093, 5.512, 21.489], [-1.558, 8.429, 21.484], [2.229, 4.039, 21.521], [0.713, 1.155, 21.488], [-5.579, 7.008, 22.343], [-4.059, 9.914, 22.384], [-0.264, 5.54, 22.372], [-1.776, 2.622, 22.357], [0.474, 3.194, 23.054], [2.014, 6.123, 23.009], [-3.309, 7.603, 22.987], [-4.831, 4.655, 23.019], [-6.733, 7.75, 23.982], [-5.207, 10.694, 23.997], [-1.476, 6.288, 23.947], [-2.973, 3.353, 23.946]]}}], "notes_on_the_results": {"notes": ["the search could add or remove atoms at the chemical potentials given, as if from a reservoir, and the interface energy includes what that gained; had the two crystals been their only source, with pure elements left over, the same cells would give 2.53 J/m², or less if those elements reacted in turn", "the valence edge is the highest level on the k-mesh, without spin–orbit coupling, so the gap and the hole barrier may be a little over this method's converged values"]}, "run_times": ["structure search with the learned potential PET-MAD, 3 runs (216 to 230 atoms): 1,265 to 1,761 s each on 16 vCPUs (AMD EPYC).", "r²SCAN relaxation, 3 runs (216 to 230 atoms): 368 to 723 s each on 16 vCPUs (AMD EPYC, Intel Xeon).", "r²SCAN single point (229 atoms): 896 s on 16 vCPUs (AMD EPYC).", "r²SCAN single point, 2 runs (216 to 230 atoms): 226 to 383 s each on 16 vCPUs (AMD EPYC, Intel Xeon)."]}